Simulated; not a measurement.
{"formula": "VO", "space_group": "Pmmn", "property": "effective masses", "method": {"name": "r²SCAN+U without spin–orbit coupling or phonons, as the bare bands' conductivity masses, averaged over each edge's carriers at 300 K", "program": "The DFT code and BoltzTraP2 26.3.1"}, "notes": ["A carrier's mass is the harmonic mean over directions.", "The distance to the next band is the least at one k-point, among the states within 0.1 eV of the edge.", "The moments are held in their order, which a real crystal may have lost at 300 K. Another order, even of nearly the same energy, can halve or double a heavy mass.", "These masses can depend strongly on the U, and with the same U two codes differed by a quarter in one of our tests. Real carriers in such a crystal may hop as small polarons, which are left out.", "The remaining notes are on the crystal's structure and ground state.", "In our tests on oxides, the gap in r²SCAN with a U missed measured ones by 0.5 eV on average, and was about as often too wide as too narrow.", "r²SCAN+U can choose the wrong magnetic order, or give one to a crystal that really has none."], "caution": "Some of these results are doubtful; see the notes after them.", "values": {"electron_mass_mₑ": 0.74, "electron_masses_by_direction_mₑ": {"along b": 0.28, "along a": 3.7, "along c": 5.2}, "electron_density_of_states_mass_mₑ": 1.6, "effective_density_of_conduction_states_at_300_K_per_cm3": 5.2e+19, "distance_to_the_next_conduction_band_of_its_spin_eV": 0.06, "hole_mass_mₑ": 4.2, "hole_masses_by_direction_mₑ": {"along b": 2.7, "along a": 3.1, "along c": 38}, "hole_density_of_states_mass_mₑ": 12, "effective_density_of_valence_states_at_300_K_per_cm3": 1e+21, "distance_to_the_next_valence_band_of_its_spin_eV": 0.0}, "structure": {"origin_choice": 2, "cell": {"a": 3.149, "b": 4.299, "c": 2.958}, "sites": [["V", "2a", 0.25, 0.25, 0.2146], ["O", "2b", 0.25, 0.75, 0.2818]], "relaxed_in": "r²SCAN+U (U = 1 eV on V)", "starting_structure": "a calculated one from the Materials Project"}, "ground_state": {"method": "r²SCAN+U", "program": "dft", "energy_above_hull_meV_per_atom": 0, "magnetic_order": "antiferromagnetic"}, "notes_on_the_results": {"notes": ["The magnetic cell is twice as large as the crystal's primitive cell. That folds the bands, so the next band can be the same one, brought from another wavevector.", "The remaining notes are on the crystal's structure and ground state.", "The crystal's relaxation began in space group P4/nmm with 4 atoms in the primitive cell, and didn't keep that symmetry.", "The lowest calculated mixture of competing phases rests on the fitted energy of V, with which that metal's compounds are usually off by 0.1 eV for each of its atoms, and seldom by over 0.3. Alloys and other metal-rich compounds of V are left out in r²SCAN+U, and one of them might lower the mixture."], "on_the_method": {"known_error": "We have no test on magnets or on bands as narrow as its holes', whose masses depend strongly on the functional and the U, and whose real carriers often hop as small polarons."}}, "run_times": {"this_property": ["r²SCAN+U single point with band energies, 5 runs (8 atoms, 432 k-points, spin-polarised): from 7 s to 13 s (both of those: bands at 320 k-points) on 16 vCPUs (AMD EPYC), summing to 47 s.", "r²SCAN+U single point with band energies (8 atoms, 432 k-points, bands at 1 k-point, spin-polarised): 9 s on 4 vCPUs (AMD EPYC).", "BoltzTraP2, band interpolation and Boltzmann transport (8 atoms, 14 bands, 621 irreducible k-points): 14 s on 4 vCPUs (AMD EPYC).", "Together these used 14 vCPU-minutes."]}}